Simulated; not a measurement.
{"formula": "Ba3YU2O9", "space_group": "Cm", "property": "electric field gradients and quadrupole couplings", "method": {"name": "r²SCAN+U (U = 1 eV on uranium)", "program": "dft", "known_error": "In our tests on 74 crystals, none a known magnet or with a U, 83 quadrupole couplings lay typically 10% from the measured ones, but small ones can be far off, and in four salts with nearly degenerate d orbitals Fe's Mössbauer splittings were mostly 1.6 to 3 times too large."}, "notes": ["The gradients are for atoms at rest. Vzz is the tensor's principal value of largest size. A coupling is the size of eQVzz/h, for the isotope's tabulated quadrupole moment Q (Stone, IAEA, INDC(NDS)-0833, 2021). A site's number counts its element's sites in the structure's order.", "Spin–orbit coupling is left out, which can move the gradients at and beside U. In our tests it moved some heavy elements' by next to nothing, and Bi's in Bi₂Se₃ by over half.", "The gradients are those of the magnetic state, whose order, uneven filling of the orbitals or slight distortion can give a site a gradient or an asymmetry that the structure's symmetry forbids. Where it makes a site's atoms differ, the largest is given. An NQR line leaves out the hyperfine field of that order, which would split it.", "The remaining notes are on the crystal's structure and ground state.", "The ground state's moments on uranium are the spins alone, without the orbital moments that spin–orbit coupling brings. The real moments on uranium, and their order, may be quite different, or they may vanish.", "In our tests on UO₂, CeO₂ and CeF₃, the gap in r²SCAN+U was about 1 to 3 eV too narrow (against the measured gaps in Chen and Kaltsoyannis, J. Phys. Chem. C 126, 11426, 2022; Lukens et al., Chemical Science, 2023; and Itoh et al., Journal of Luminescence, 2009).", "With spin–orbit coupling a gap in r²SCAN+U is usually too narrow, so it needn't be nearer the real one than the gap without.", "r²SCAN+U can choose the wrong magnetic order, or give one to a crystal that really has none.", "With a U, an order of the f orbitals can distort a crystal far more than it really does."], "caution": "Some of these results are doubtful; see the notes after them.", "values": {"sites": {"Ba1": {"Vzz_1e21_V_per_m2": -3.75, "asymmetry": 0.59, "isotope": "137Ba", "quadrupole_coupling_size_MHz": 21.4, "highest_NQR_line_MHz": 11.3}, "Ba2": {"Vzz_1e21_V_per_m2": -15.4, "asymmetry": 0.27, "isotope": "137Ba", "quadrupole_coupling_size_MHz": 87.7, "highest_NQR_line_MHz": 44.4}, "Ba3": {"Vzz_1e21_V_per_m2": 6.87, "asymmetry": 0.12, "isotope": "137Ba", "quadrupole_coupling_size_MHz": 39.2, "highest_NQR_line_MHz": 19.6}, "Y": {"Vzz_1e21_V_per_m2": -1.92, "asymmetry": 0.71}, "U1": {"Vzz_1e21_V_per_m2": null}, "U2": {"Vzz_1e21_V_per_m2": null}, "O1": {"Vzz_1e21_V_per_m2": -2.21, "asymmetry": 0.48, "Vzz_axis": "towards a neighbouring U", "isotope": "17O", "quadrupole_coupling_size_MHz": 1.37, "highest_NQR_line_MHz": 0.394}, "O2": {"Vzz_1e21_V_per_m2": 0.91, "asymmetry": 0.85, "Vzz_axis": "along b", "isotope": "17O", "quadrupole_coupling_size_MHz": 0.561, "highest_NQR_line_MHz": 0.152}, "O3": {"Vzz_1e21_V_per_m2": -1.58, "asymmetry": 0.25, "Vzz_axis": "along its bonds to U and Y", "isotope": "17O", "quadrupole_coupling_size_MHz": 0.979, "highest_NQR_line_MHz": 0.29}, "O4": {"Vzz_1e21_V_per_m2": -1.34, "asymmetry": 0.46, "Vzz_axis": "towards a neighbouring U", "isotope": "17O", "quadrupole_coupling_size_MHz": 0.832, "highest_NQR_line_MHz": 0.24}, "O5": {"Vzz_1e21_V_per_m2": -0.92, "asymmetry": 0.27, "Vzz_axis": "towards a neighbouring U", "isotope": "17O", "quadrupole_coupling_size_MHz": 0.572, "highest_NQR_line_MHz": 0.169}, "O6": {"Vzz_1e21_V_per_m2": -2.71, "asymmetry": 0.18, "Vzz_axis": "along its bonds to U and Y", "isotope": "17O", "quadrupole_coupling_size_MHz": 1.68, "highest_NQR_line_MHz": 0.501}}}, "structure": {"cell": {"a": 10.785, "b": 6.196, "c": 7.629, "beta": 90.73}, "sites": [["Ba", "2a", 0, 0, 0], ["Ba", "2a", 0.3265, 0, 0.3496], ["Ba", "2a", 0.6549, 0, 0.6667], ["Y", "2a", 0.0031, 0, 0.5055], ["U", "2a", 0.3313, 0, 0.8377], ["U", "2a", 0.6631, 0, 0.1733], ["O", "2a", 0.1877, 0, 0.6442], ["O", "2a", 0.476, 0, 0.0537], ["O", "2a", 0.8456, 0, 0.3039], ["O", "4b", 0.1018, 0.2575, 0.346], ["O", "4b", 0.2172, 0.2557, 0.9875], ["O", "4b", 0.4381, 0.2473, 0.6898]], "relaxed_in": "r²SCAN+U (U = 1 eV on uranium)", "starting_structure": "a calculated one from the Alexandria database"}, "ground_state": {"method": "r²SCAN+U", "program": "dft", "energy_above_hull_meV_per_atom": 29, "magnetic_order": "antiferromagnetic"}, "notes_on_the_results": {"notes": ["In 10²¹ V/m², Vzz comes out as +8.28 (asymmetry 0.75) at U1 and +7.22 (asymmetry 0.21) at U2. That isn't given as a value, since the f shell may be partly filled, and this calculation can't be relied on for which of its orbitals are filled.", "By Löwdin's projections, O1's p orbital along the axis of Vzz holds 1.62 electrons, and the two across it 1.64 each on average; O3's p orbital along the axis of Vzz holds 1.62 electrons, and the two across it 1.65 each on average; O6's p orbital along the axis of Vzz holds 1.65 electrons, and the two across it 1.65 each on average. These counts move charge from anions to cations, so they compare only between sites with like neighbours, and to about 0.03 electron. In our tests an imbalance of under 0.2 electron followed the gradient poorly.", "Where the asymmetry is near 1, Vzz's sign and axis say little.", "The remaining notes are on the crystal's structure and ground state.", "The crystal's relaxation began in space group P-3m1 with 15 atoms in the primitive cell, and didn't keep that symmetry.", "The electrons with a U may settle in several states, and this is the lowest that a search found in this cell."]}, "run_times": {"this_property": ["r²SCAN+U single point with electric field gradients (30 atoms, 72 k-points, spin-polarised): 3.3 min on 16 vCPUs (Intel Xeon).", "r²SCAN+U single point (30 atoms, 72 k-points, spin-polarised): 4.3 min on 16 vCPUs (Intel Xeon).", "Together these used 2.0 vCPU-hours."]}}